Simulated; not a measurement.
{"material": "amorphous Zr₆₅Hf₃₅ oxide", "family": "amorphous high-κ oxides", "design": {"base": "Zr", "second": "Hf", "second_percent": 35, "third": null, "third_percent": 0, "fourth": null, "fourth_percent": 0, "nitrogen": 0}, "nominal_atomic_percent": {"Hf": 11.67, "O": 66.67, "Zr": 21.67}, "method": "One cell of this glass, which learned potentials quenched from the melt and DFT then relaxed. One cell's values scatter about the glass's. Springs kept the hot anions from pairing. So fast a quench leaves more disorder than a real glass has, and the composition may really crystallise or unmix. VASP then calculated the cells in r²SCAN+rVV10 at one k-point, without spin. A cell counts as relaxed if no force is over 0.15 eV/Å. A learned potential proposes how the ions follow a strain or a field, and directions in which it slides are pinned. That can leave one cell's modulus a fifth too high. The moduli are Voigt's averages, an upper bound. Neighbours are counted within 1.32 times the cation's usual distance to its three nearest anions, and their means are over the cations. The mean bond length averages each kind of bond's median. The formation energy is from the elements' crystals and molecules, whose runs had their own cutoff and k-meshes, with no correction. The electrons' responses are plain r²SCAN's. The spectrum is of independent electrons on a finer mesh, with the empty bands raised by HSE06's shift. Tauc's line is fitted where α is 30,000 to 200,000 per cm, and no gap is given where it ends well below the cells' lowest transitions. The index is at 633 nm, from ε∞ in a finite field, with that spectrum's dispersion.", "check_against_measurements": {"summary": "Against measurements on dense films and bulk glasses of oxides and oxynitrides, this method's mean error, and its root-mean-square error in a change, were: density 1% low and 5% (45 cases); Young's modulus 18% low and 21% (29 cases); index 1% high and 3% (34 cases); dielectric constant κ 3% low and 37% (76 cases); Tauc gap 13% low and 23% (31 cases, and 1 with no value). Over amorphous materials of all sorts, they were 1% high and 2% for 50 bond lengths, and 1% high and 13% for 53 coordination numbers. No formation energy or thermal conductivity was compared.", "properties": {"density": {"bar": "met", "least_change_taken_as_resolved": "12%"}, "Young's modulus": {"bar": "missed, with an error in a change of 21% (23% among films), against a bar of 11% and 64% for predicting no change", "least_change_taken_as_resolved": "26%"}, "refractive index": {"bar": "missed, with an error in a change of 4.1% among films, against a bar of 3.5% and 19% for predicting no change", "least_change_taken_as_resolved": "7%"}, "dielectric constant κ": {"bar": "missed, with an error in a change of 37% (45% among films), against a bar of 15% and 90% for predicting no change", "least_change_taken_as_resolved": "57%"}, "Tauc gap": {"bar": "missed, with an error in a change of 23%, against a bar of 9% and 39% for predicting no change", "least_change_taken_as_resolved": "26%"}, "mean bond length": {"bar": "missed, with an error in a change of 2.7% among films, against a bar of 2% and 22% for predicting no change", "least_change_taken_as_resolved": "4%"}, "mean coordination number": {"bar": "missed, with an error in a change of 13% (15% among films), against a bar of 10% and 69% for predicting no change", "least_change_taken_as_resolved": "17%"}}}, "known_limit": "In the comparison with measurements, five of nine films with much La or Zr had a calculated κ of 1.6 to 1.8 times the measured one, though two of LaLuO₃ had a third too little. So a rise in κ that comes from adding either may not be real.", "atoms_in_the_cell": {"Hf": 12, "O": 68, "Zr": 22}, "density_g_per_cm3": 6.97, "youngs_modulus_gpa": 132.397, "mean_coordination": 6.706, "mean_bond_length_angstrom": 2.135, "formation_energy_ev_per_atom": -3.695, "static_dielectric_constant": 25.172, "refractive_index": 2.166, "tauc_gap_ev": 5.164, "bulk_modulus_gpa": 119.842, "shear_modulus_gpa": 50.308, "electronic_dielectric_constant": 4.54, "hse06_gap_between_levels_at_gamma_ev": 4.911, "failures": [], "structure_from_the_learned_potential": {"cubic_cell_side_angstrom": 10.803, "positions_angstrom": {"Hf": [[5.039, 8.273, 8.791], [0.793, 1.433, 7.919], [7.827, 0.315, 1.691], [4.006, 5.775, 0.784], [1.546, 9.095, 7.708], [0.477, 1.477, 1.028], [8.214, 2.139, 9.868], [5.064, 9.088, 2.852], [7.566, 9.965, 8.27], [0.81, 6.075, 10.272], [8.329, 2.846, 6.932], [5.47, 1.738, 7.846]], "O": [[2.576, 0.118, 4.483], [7.512, 1.187, 8.008], [6.936, 3.324, 8.63], [5.345, 6.621, 10.237], [5.116, 5.571, 4.926], [2.662, 7.686, 4.335], [9.873, 7.471, 0.242], [4.791, 6.488, 7.729], [10.354, 4.8, 0.391], [9.107, 9.627, 1.323], [7.586, 5.955, 8.843], [2.832, 5.124, 5.957], [6.123, 10.078, 1.435], [5.043, 2.737, 3.742], [8.571, 1.759, 5.293], [5.026, 0.154, 3.858], [6.998, 8.102, 3.215], [4.765, 4.126, 10.428], [0.089, 3.965, 5.662], [0.229, 1.295, 5.968], [8.641, 0.049, 9.934], [6.108, 10.8, 6.136], [0.547, 9.36, 5.908], [6.364, 2.869, 6.112], [8.944, 8.308, 8.785], [2.349, 0.126, 7.438], [1.3, 2.005, 10.068], [7.747, 10.59, 3.799], [1.707, 2.143, 2.349], [2.617, 2.897, 4.533], [10.259, 6.333, 3.327], [9.557, 8.801, 4.164], [3.488, 10.049, 1.843], [5.262, 4.836, 2.093], [7.238, 2.048, 2.621], [3.69, 8.815, 7.197], [1.727, 3.199, 7.761], [10.128, 3.647, 3.219], [2.31, 6.925, 0.702], [5.085, 8.56, 4.914], [0.715, 8.44, 2.47], [6.739, 8.746, 9.958], [7.944, 6.366, 1.486], [9.708, 2.451, 8.425], [10.466, 5.968, 8.475], [10.423, 6.506, 5.92], [4.125, 1.664, 9.433], [6.649, 8.359, 7.337], [8.5, 4.782, 6.599], [4.459, 3.713, 7.781], [8.596, 9.827, 6.464], [7.507, 3.755, 0.39], [2.167, 5.368, 8.93], [7.872, 6.94, 5.411], [0.813, 10.408, 0.504], [3.766, 9.186, 10.187], [2.397, 4.486, 0.43], [4.291, 1.701, 1.299], [4.666, 7.241, 2.195], [6.599, 1.346, 0.118], [1.12, 8.27, 9.651], [1.809, 7.217, 6.825], [5.535, 10.511, 8.724], [4.171, 1.638, 6.278], [9.335, 1.982, 0.854], [7.766, 4.765, 3.487], [0.074, 10.374, 8.5], [10.486, 0.845, 3.282]], "Zr": [[3.75, 6.997, 5.901], [9.344, 7.88, 2.366], [9.439, 5.083, 4.7], [9.799, 10.717, 4.957], [8.976, 4.327, 1.658], [6.276, 6.127, 3.383], [3.449, 1.422, 3.219], [2.841, 3.39, 9.568], [3.929, 10.472, 5.848], [5.835, 2.991, 1.469], [6.574, 1.441, 4.579], [4.207, 3.675, 5.579], [4.753, 0.129, 10.74], [8.787, 6.742, 7.305], [7.813, 7.159, 10.389], [2.076, 8.868, 1.017], [5.693, 4.999, 8.822], [0.717, 7.826, 4.609], [10.139, 9.405, 10.168], [0.638, 2.472, 4.285], [1.1, 5.206, 7.123], [7.198, 8.878, 5.258]]}}, "structure_relaxed_by_dft": {"cubic_cell_side_angstrom": 10.765, "positions_angstrom": {"Hf": [[5.016, 8.242, 8.757], [0.792, 1.423, 7.909], [7.813, 0.326, 1.658], [3.983, 5.755, 0.793], [1.542, 9.058, 7.694], [0.461, 1.475, 1.046], [8.185, 2.153, 9.824], [5.06, 9.06, 2.837], [7.555, 9.929, 8.246], [0.795, 6.043, 10.252], [8.316, 2.833, 6.896], [5.465, 1.716, 7.8]], "O": [[2.542, 0.127, 4.462], [7.506, 1.183, 7.967], [6.917, 3.308, 8.583], [5.308, 6.595, 10.198], [5.094, 5.546, 4.902], [2.674, 7.701, 4.316], [9.836, 7.418, 0.262], [4.783, 6.464, 7.694], [10.308, 4.75, 0.391], [9.089, 9.587, 1.328], [7.551, 5.924, 8.821], [2.812, 5.11, 5.932], [6.105, 10.061, 1.422], [5.027, 2.732, 3.709], [8.557, 1.759, 5.248], [5.003, 0.147, 3.845], [6.995, 8.098, 3.168], [4.744, 4.095, 10.408], [0.059, 3.939, 5.673], [0.227, 1.289, 5.961], [8.607, 0.059, 9.924], [6.092, 0.0, 6.119], [0.556, 9.336, 5.89], [6.355, 2.852, 6.083], [8.908, 8.274, 8.779], [2.352, 0.124, 7.427], [1.294, 1.979, 10.035], [7.723, 10.554, 3.777], [1.706, 2.153, 2.338], [2.607, 2.903, 4.515], [10.23, 6.311, 3.314], [9.506, 8.763, 4.171], [3.485, 10.028, 1.84], [5.251, 4.832, 2.094], [7.223, 2.047, 2.593], [3.687, 8.78, 7.171], [1.729, 3.185, 7.733], [10.099, 3.633, 3.215], [2.288, 6.897, 0.709], [5.101, 8.522, 4.889], [0.707, 8.423, 2.482], [6.704, 8.713, 9.929], [7.897, 6.332, 1.511], [9.686, 2.455, 8.4], [10.411, 5.954, 8.459], [10.37, 6.493, 5.909], [4.122, 1.652, 9.386], [6.677, 8.294, 7.303], [8.448, 4.776, 6.583], [4.446, 3.692, 7.741], [8.589, 9.797, 6.45], [7.462, 3.76, 0.363], [2.162, 5.358, 8.909], [7.828, 6.886, 5.335], [0.809, 10.377, 0.517], [3.743, 9.148, 10.135], [2.373, 4.459, 0.438], [4.257, 1.7, 1.273], [4.639, 7.229, 2.178], [6.571, 1.353, 0.099], [1.106, 8.229, 9.626], [1.805, 7.196, 6.807], [5.527, 10.46, 8.676], [4.153, 1.63, 6.239], [9.284, 1.994, 0.861], [7.734, 4.72, 3.481], [0.062, 10.333, 8.476], [10.452, 0.843, 3.243]], "Zr": [[3.744, 6.97, 5.871], [9.279, 7.842, 2.367], [9.393, 5.072, 4.688], [9.776, 10.682, 4.937], [8.933, 4.279, 1.659], [6.278, 6.118, 3.38], [3.437, 1.421, 3.196], [2.827, 3.364, 9.542], [3.909, 10.433, 5.821], [5.799, 2.994, 1.448], [6.557, 1.437, 4.544], [4.196, 3.668, 5.556], [4.742, 0.132, 10.696], [8.725, 6.727, 7.276], [7.774, 7.118, 10.367], [2.074, 8.842, 1.036], [5.664, 4.971, 8.793], [0.715, 7.802, 4.581], [10.107, 9.359, 10.152], [0.64, 2.471, 4.28], [1.094, 5.193, 7.11], [7.198, 8.854, 5.224]]}}, "run_times": ["melt and quench on the learned potential PET-MAD-S 1.6 (with VASP's single points, to correct its pressure), 6 runs (99 to 102 atoms): 6,675 to 13,291 s each on 4 vCPUs (AMD EPYC).", "r²SCAN+rVV10 relaxation in VASP, 6 runs (99 to 102 atoms): 365 to 651 s each on 16 vCPUs (AMD EPYC).", "r²SCAN response to a field in VASP, 4 runs (99 to 102 atoms): 915 to 3,324 s each on 16 vCPUs (AMD EPYC, Intel Xeon).", "r²SCAN+rVV10 force constants in VASP, 4 runs (99 to 102 atoms): 515 to 628 s each on 16 vCPUs (AMD EPYC, Intel Xeon).", "r²SCAN+rVV10 elastic constants in VASP, 6 runs (99 to 102 atoms): 673 to 1,357 s each on 16 vCPUs (AMD EPYC, Intel Xeon).", "HSE06 levels in VASP, 4 runs (99 to 102 atoms): 175 to 256 s each on 16 vCPUs (AMD EPYC, Intel Xeon).", "r²SCAN optical spectrum in VASP, 4 runs (99 to 102 atoms): 704 to 1,111 s each on 16 vCPUs (AMD EPYC)."]}